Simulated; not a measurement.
{"formula": "La6CuAg", "space_group": "I4/mmm", "property": "relaxed structure and formation energy", "method": {"name": "r²SCAN", "program": "dft", "known_error": "On alloys and other crystals with few anions or none in our tests, it missed measured formation enthalpies by 0.05 eV per atom and volumes by 1.5% on average. Its competing phases and elements may have used any of our builds. Put on one zero, their energies agreed within 0.13 meV per atom in nine of ten, but about one magnetic run in fifty ended in another state."}, "notes": ["In our tests the cohesive energies of 22 transition metals missed by 0.4 eV per atom on average, and a compound carries its elements' errors in proportion.", "The states at the Fermi level are averaged over about 0.1 eV.", "A label such as La1 counts that element's sites, in the structure's order.", "Our list of phases has no other structure of this formula, so none was compared.", "r²SCAN can give a metal moments that are too large, or that the real one lacks, and can choose the wrong order."], "values": {"formation_energy_eV_per_atom": null, "energy_above_hull_meV_per_atom": null, "cohesive_energy_eV_per_atom": 3.9, "band_gap_eV": 0.0, "states_at_fermi_level_per_eV_per_atom": 0.95, "unenhanced_sommerfeld_coefficient_mJ_per_K2_per_mol_of_atoms": 2.24, "density_g_per_cm3": 6.48, "volume_Å3_per_atom": 32.2, "magnetic_order": "antiferromagnetic", "kind_of_order_is_decided_in_this_method": true, "net_moment_μB_per_formula_unit": 0.0, "dimensions_of_bonding": 3, "is_polar": false, "nearest_neighbours_Å": {"La–Ag": 3.24, "La–Cu": 3.24, "La–La": 3.67}, "neighbours": {"La1": "12 La (4 at 3.77 and 8 at 3.78 Å) [cuboctahedron]", "La2": "2 Cu at 3.24 Å, 2 Ag at 3.24 Å and 9 La (1 at 3.67, 2 at 3.77 and 6 at 3.78 Å)", "Cu": "8 La at 3.24 Å [cube]", "Ag": "8 La at 3.24 Å [cube]"}, "shortest_distances_of_other_pairs_Å": {"Cu–Ag": 3.78}, "lowest_mixture_of_other_formulas": null, "energy_above_that_mixture_meV_per_atom": null}, "structure": {"cell": {"a": 5.35, "c": 18}, "sites": [["La", "4e", 0, 0, 0.2498], ["La", "8g", 0, 0.5, 0.1019], ["Cu", "2a", 0, 0, 0], ["Ag", "2b", 0, 0, 0.5]], "relaxed_in": "r²SCAN", "before_relaxation": {"source": "a calculated one from the Alexandria database", "space_group": "I4/mmm", "cell": {"a": 5.315, "c": 17.784}, "sites": [["La", "4e", 0, 0, 0.2499], ["La", "8g", 0, 0.5, 0.1044], ["Cu", "2a", 0, 0, 0], ["Ag", "2b", 0, 0, 0.5]]}}, "notes_on_the_results": {"notes": ["A learned potential took the first steps in at least one of the crystal's relaxations, and DFT finished the one that gave this structure. No distortion of lower symmetry was looked for, except any that an order of spins or orbitals brings, so the crystal may be unstable against one."]}, "run_times": {"relaxation_and_ground_state": ["The learned potential PET-MAD, first guess at the structure, which DFT may not use (8 atoms): 13 s on 4 vCPUs (AMD EPYC).", "r²SCAN single point, 10 runs: from 10 s (8 atoms, 147 k-points, light settings) to 66 s (8 atoms, 392 k-points, spin-polarised) on 4 vCPUs (AMD EPYC), summing to 5.4 min.", "r²SCAN single point, 5 runs (16 atoms, spin-polarised): from 28 s (243 k-points) to 80 s (100 k-points, light settings) on 16 vCPUs (AMD EPYC), summing to 4.0 min.", "r²SCAN relaxation, 3 runs (spin-polarised): from 11 s (8 atoms, 147 k-points, 2 steps) to 28 s (16 atoms, 100 k-points, 5 steps) on 16 vCPUs (AMD EPYC), summing to 60 s.", "r²SCAN relaxation (8 atoms, 75 k-points, spin-polarised, 4 steps): 23 s on 4 vCPUs (AMD EPYC).", "r²SCAN single point with band energies (16 atoms, 243 k-points, bands at 66 k-points, spin-polarised): 56 s on 16 vCPUs (AMD EPYC).", "Together these used 2.0 vCPU-hours."]}}